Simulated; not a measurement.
{"formula": "RbAg2Br4", "space_group": "P4_2/mmc", "property": "optical response and colour of a metal", "method": {"name": "r²SCAN+rVV10", "program": "dft", "known_error": "In our tests on 21 metals, its reflectance near 633 nm missed the measured one by 4 percentage points in the median, but by 19 to 28 in copper, TiN and AuAl₂, and in an earlier test by 38 in VN."}, "notes": ["The spectrum is that of independent particles, without local fields or spin–orbit coupling. The free electrons' damping isn't calculated, but taken as 0.1 eV. The transitions between bands are smeared by 0.1 eV, and their lifetimes, which would smooth peaks and dips, are left out.", "A reflectance is a flat surface's at normal incidence, and the colour is that of its mirror reflection in daylight. They and ε are means over polarisations. The film is free-standing and has that mean ε, and the sunlight is AM1.5G. The sphere is far smaller than the wavelength, and a value for a range is a mean over photon energy. The dip is the lowest clear local minimum from 390 to 750 nm, and its place is only rough.", "r²SCAN+rVV10 puts the filled d bands of Ag too high, so any transitions from them begin too low, in a true metal by some tenths of an eV.", "The lowest plasmon is taken as the first energy at which ε₁ rises through zero with an ε₂ under 2, or under 5 if that zero is sharp. The strongest peak of energy loss can lie far higher."], "caution": "The crystal's structure or ground state is in some doubt; see the notes after the results.", "values": {"unscreened_plasma_energy_of_free_electrons_eV": 1.92, "least_unscreened_plasma_energy_over_polarisations_eV": 0.05, "polarisation_of_plasmon_and_onset": "across c", "lowest_plasmon_eV": 1.13, "interband_onset_eV": null, "width_of_clear_window_above_plasmon_eV": 0.51, "reflectance_percent": {"450 nm": 5, "550 nm": 5, "633 nm": 29, "650 nm": 27}, "permittivity_at_633_nm": {"ε1": -0.15, "ε2": 3.5}, "dip_in_reflectance": {"wavelength_nm": 530, "reflectance_percent": 3}, "interband_ε2": {"0.5 eV": 0.06, "0.75 eV": 0.0, "1 eV": 0.0, "1.25 eV": 0.01, "1.5 eV": 0.06, "2 eV": 2.6, "3 eV": 0.24, "5 eV": 0.81}, "plasmonic_quality_−ε1/ε2_at_633_nm": 0.04, "colour_CIELAB": {"L*": 44, "a*": 34, "b*": 30, "C*": 45}, "sunlight_absorbed_by_an_opaque_piece_percent": 80, "daylight_through_a_10_nm_film_percent": 92, "width_of_hyperbolic_range_eV": 0.78, "absorption_of_a_small_sphere_in_water_um2_per_um3": {"400 to 700 nm": 8.7, "700 to 1350 nm": 3.8}, "mean_interband_ε2_from_800_to_2500_nm": 0.01}, "structure": {"cell": {"a": 7.546, "c": 8.674}, "sites": [["Rb", "2e", 0, 0, 0.25], ["Ag", "2b", 0.5, 0.5, 0], ["Ag", "2c", 0, 0.5, 0], ["Br", "8q", 0.2481, 0.255, 0]], "relaxed_in": "r²SCAN+rVV10", "starting_structure": "a calculated one from the Alexandria database"}, "ground_state": {"method": "r²SCAN+rVV10", "program": "dft", "energy_above_hull_meV_per_atom": 130, "magnetic_order": "none"}, "notes_on_the_results": {"notes": ["The free electrons' plasma energy is 1.92 eV (2.4 across c and 0.0 along c). The plasmon is given for light polarised across c, where the crystal conducts best. With the transitions between bands, the lowest plasmon lies at 1.13 eV, where that polarisation's ε₁ rises through zero and ε₂, with the free electrons' part, is 0.38. By axis, the lowest plasmons are: 1.13 eV across c and none under 8 eV along c.", "Up to 8 eV, the mean ε₂ of the transitions between bands has local peaks of 5.5 at 1.8 eV, 0.54 at 2.6 eV, 0.67 at 3.5 eV and 4.1 at 6.5 eV. For light polarised across c, the ε₂ of the transitions between bands is already over 1 at 0.3 eV, the lowest energy that is looked at, so no onset is given. But it falls under 1 higher up. Counting only energies below 5 eV, it stays there longest from 3.49 eV, and that stretch ends at 4.96 eV. It stays under 1 from the plasmon up to 1.64 eV, which is a clear window of 0.51 eV.", "At 633 nm, by axis, ε is −1.7 + 5.3i across c and 2.9 + 0.01i along c. Depending on the polarisation, it reflects 40% across c and 7% along c, a contrast of 34 points by the unrounded values.", "Between 0.5 and 5 eV, a small sphere of it in water absorbs with its most prominent peak at 0.88 eV, where its cross-section for each volume is 76 μm² per μm³ and ε is −3.4 + 0.80i for the polarisation that absorbs most. The sphere's plasmon needs ε₁ near −3.5 and a small ε₂.", "From 0.3 eV, the lowest energy that is looked at, to 1.08 eV the crystal is hyperbolic: ε₁ is negative for one polarisation and positive for another, and in both larger in size than ε₂. The loss matters least at 0.67 eV, where ε is −9.2 + 1.8i across c and 2.8 + 0.00i along c. Its upper end is set by the negative ε₁, and just beyond it ε is −0.42 + 0.42i across c.", "The remaining notes are on the crystal's structure and ground state.", "Another structure of this formula, one from Alexandria in space group C2/c, lies 42 meV per atom below the crystal.", "By the formula's charges, there are holes on its Ag or its anions, which r²SCAN+rVV10 may spread too far. So the real crystal may have moments or a gap, as most other salts with such holes do in our calculations."]}, "run_times": {"this_property": ["r²SCAN+rVV10 single point with independent-particle optics (14 atoms, 128 k-points, 207 bands, k·p interpolation between the k-points): 60 s on 4 vCPUs (AMD EPYC)."]}}